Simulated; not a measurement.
{"series": "Guests making the same hops into vacancies of amorphous TaB₂, in which only the guest changes", "guest": "Au", "host": "amorphous TaB₂", "what": "One Au atom on a site of Ta, hopping into a vacancy of that site's element beside it. A real glass needn't diffuse by vacancies, which can close up, above all when it's warm.", "method": "Plane-wave PAW DFT in our DFT code, in neutral cells at the host's own lattice, with a Gaussian smearing of 0.1 eV and no vibrational terms. r²SCAN relaxed the atoms to about 0.025 eV/Å, and ran climbing-image elastic bands to 0.06, at the one k-point (¼, ¼, ¼) and without the program's default test that a top has only one unstable direction. Its energies are single points with a search for lower electronic states, on a shifted 2×2×2 mesh, with a smooth cutoff centred on 510 eV, and are extrapolated to no smearing. PBEsol and RPBE have the same structures, scaled to the host's volume in that functional, with no relaxation or search of their own, so a very low barrier can come out negative. They start from r²SCAN's state, or for a foreign guest from V to Ni afresh, with a moment on it.", "search": "The learned potential PET-MAD-S 1.6 tried 24 random vacancies, each with up to three of its nearest like atoms. 24 stayed open at both ends of a hop with a barrier, and each took its easiest such hop. r²SCAN ran 12 of them for the host's own atom, and these are among those that it confirmed. So they aren't a fair sample of all its sites, and probably favour that atom over a guest. A guest starts from that atom's band. The potential also relaxed three bowed paths for it, and r²SCAN ran the lowest that went another way, if that was about as low. Other neighbours' hops, and the vacancy's way back round the guest, weren't tried.", "definitions": "The substitution energy is that of exchanging a host atom for the guest, with both elements as reservoirs. It and the binding count from any lower state to which the host relaxed once its atom was put back (host_settled_by_eV). A vacancy's formation energy is against its own element too. The binding is positive where the guest makes the vacancy cheaper to form. The barrier is the path's top over its start. The activation over the host's own atom is the guest's barrier, less that atom's on the same hop and less the binding. An element's reference is its crystal, relaxed in each functional: face-centred cubic Au; body-centred cubic Ta. A rate is (kT/h) exp(−barrier/kT), with that prefactor assumed, for a guest that is already at the start. It ignores the hop back, and so is no rate of diffusion. Neighbours lie within 0.45 Å of the sum of the two covalent radii. Charges and volumes are Bader's, and are null where the program warned of unstable basins at or beside the guest, and for Be, whose charges proved erratic. Moments are Hirshfeld's, and in a host that is otherwise no magnet a small one on the cell alone may be an artefact. atoms_near lists those within 3.6 Å of the guest, by their x, y and z from it in Å. band is at the one k-point, and gives each image's distance of the guest from its start in Å, and its energy in eV. Of the other bands, an unfinished one was usually stopped as too high, so its top is no saddle, and one to no well ends under 0.05 eV below its top. band's_warnings are the program's own codes. estimated_change_at_a_relaxed_volume_eV comes from the pressures and the bulk modulus, and isn't included in any value.", "lab_check": "This sort of host hasn't been checked. In metallic glasses, changes between guests in the main method's mean activation over the host's own atom missed those in measured activation energies of diffusion by 105% of their size.", "known_errors": "Sites differ, and one guest's barriers in one host scatter by a median 60% of their mean. A missed path leaves a barrier too high. Twice as many bowed paths from another seed moved 48 barriers by a mean of 0.000 eV (0.0% of their mean size). Going from the one k-point to the mesh moved 1309 barriers of voids and vacancies by a mean of 0.05 eV (5% of their mean size), and a 3×3×3 mesh then moved 16 voids' barriers by a mean of 0.02 eV (1% of their mean size). VASP's r²SCAN, on the same structures, differed from 23 barriers by a mean of 0.005 eV (0.5% of their mean size). The test of a top's order left 13 voids' barriers unchanged, 12 of them in metallic glasses. Three more, in trial cells of nitrides, gave no comparison, as the repeat found a lower start. No larger cell was tried.", "the_host": {"cells": "3 periodic cells with no surface, chosen from four or five for a low energy and no strong Bragg peak, though so small a cell can be partly ordered or demixed. Learned potentials quenched them from the melt (NEP89, under 1 GPa, at about 40 K/ps). The learned PET-MAD-S 1.6 annealed each briefly and kept whichever of 520 or more local disturbances, swaps of unlike atoms among them, lowered it, and r²SCAN relaxed it to about zero stress. Such a glass can still settle further, and a deposited film can be more porous, less pure or crystalline.", "atoms_in_a_cell": {"B": 80, "Ta": 40}, "in_r²SCAN_without_spin": {"density_g_cm3": 11.28, "one_cell's_rough_bulk_modulus_GPa": 250, "states_at_the_Fermi_level_per_eV_and_atom": 0.24, "mean_Bader_charges_e": {"B": -0.72, "Ta": 1.44}}}, "over_the_hops": {"on_Ta_sites": {"substitution_energy_eV": {"count": 4, "mean": {"r²SCAN": 3.43, "PBEsol": 3.32, "RPBE": 3.24}, "r²SCAN's_range": [3.1, 3.69], "r²SCAN's_standard_error": 0.14, "methods'_agreement_beyond_0.05_eV": {"on_each_member's_sign": {"agree": 4, "disagree": 0}, "on_each_pair's_order": {"agree": 6, "disagree": 0}}}, "binding_to_the_vacancy_eV": {"count": 2, "mean": {"r²SCAN": 0.36, "PBEsol": 0.38, "RPBE": 0.36}, "r²SCAN's_range": [0.15, 0.58], "r²SCAN's_standard_error": 0.22, "methods'_agreement_beyond_0.05_eV": {"on_each_member's_sign": {"agree": 2, "disagree": 0}, "on_each_pair's_order": {"agree": 1, "disagree": 0}}}, "barrier_eV": {"count": 3, "mean": {"r²SCAN": 0.36, "PBEsol": 0.37, "RPBE": 0.34}, "r²SCAN's_range": [0.34, 0.38], "r²SCAN's_standard_error": 0.01, "methods'_agreement_beyond_0.05_eV": {"on_each_member's_sign": {"agree": 3, "disagree": 0}, "on_each_pair's_order": {"agree": 0, "disagree": 0, "too_close_to_tell": 3}}}, "activation_over_the_host's_own_atom_eV": {"count": 2, "mean": {"r²SCAN": -2.3, "PBEsol": -2.4, "RPBE": -2.24}, "r²SCAN's_range": [-2.43, -2.16], "r²SCAN's_standard_error": 0.13, "methods'_agreement_beyond_0.05_eV": {"on_each_member's_sign": {"agree": 2, "disagree": 0}, "on_each_pair's_order": {"agree": 1, "disagree": 0}}}}}, "hops": [{"hop": 1, "cell": 1, "between_sites_of": "Ta", "no_barrier": "From both sites the guest relaxed to within 1 Å of one place, so it makes no hop between them.", "no_binding": "The guest's places with and without the vacancy are 1.3 Å apart, so the difference between two sites might count as binding.", "doubts": ["At the start, the guest lies over 1 Å from its place in the hop of the host's own atom."], "substitution_energy_eV": {"r²SCAN": 3.69, "PBEsol": 3.61, "RPBE": 3.46}, "barrier_of_the_host's_own_atom_eV": {"r²SCAN": 1.9, "PBEsol": 2.16, "RPBE": 1.85}, "vacancy's_formation_energy_with_no_guest_eV": {"r²SCAN": 2.58, "PBEsol": 2.84, "RPBE": 2.42}, "in_r²SCAN": {"with_no_vacancy": {"distance_from_the_site_Å": 0.7, "neighbours": {"B": {"count": 4, "shortest_Å": 2.28, "mean_Å": 2.42}, "Ta": {"count": 6, "shortest_Å": 2.79, "mean_Å": 2.97}}, "charge_e": -0.47, "volume_Å³": 18.4, "moment_μB": 0.0}, "at_the_start": {"neighbours": {"B": {"count": 5, "shortest_Å": 2.19, "mean_Å": 2.32}, "Ta": {"count": 4, "shortest_Å": 2.84, "mean_Å": 3.01}}, "charge_e": -0.36, "volume_Å³": 19.7, "moment_μB": 0.0, "atoms_near": "B -0.72 2.07 -0.02; B -0.25 -2.23 0.08; B 0.72 -1.68 1.39; B -1.54 -1.51 -0.98; B 1.03 2.26 0.37; B -2.38 1.20 0.04; Ta -1.72 0.44 -2.22; Ta 1.56 0.28 2.41; B 2.40 -1.45 1.02; Ta 0.69 2.13 -1.98; B 2.50 1.73 -0.33; B -1.98 -2.39 0.43; B -0.01 -1.45 2.97; Ta 0.16 -2.11 -2.56; B -2.00 2.50 -1.03; B 3.05 -1.64 -0.51"}}}, {"hop": 2, "cell": 1, "between_sites_of": "Ta", "doubts": ["Some of these results are doubtful; see the notes after them."], "barrier_eV": {"r²SCAN": 0.38, "PBEsol": 0.32, "RPBE": 0.37}, "end_over_start_eV": {"r²SCAN": 0.4, "PBEsol": 0.3, "RPBE": 0.36}, "substitution_energy_eV": {"r²SCAN": 3.6, "PBEsol": 3.47, "RPBE": 3.38}, "binding_to_the_vacancy_eV": {"r²SCAN": 0.15, "PBEsol": 0.15, "RPBE": 0.14}, "activation_over_the_host's_own_atom_eV": {"r²SCAN": -2.16, "PBEsol": -2.32, "RPBE": -2.1}, "barrier_of_the_host's_own_atom_eV": {"r²SCAN": 2.4, "PBEsol": 2.49, "RPBE": 2.32}, "vacancy's_formation_energy_with_no_guest_eV": {"r²SCAN": 2.21, "PBEsol": 2.64, "RPBE": 2.1}, "log10_of_the_hop's_rate_per_s": {"100 °C": {"r²SCAN": 7.7, "PBEsol": 8.6, "RPBE": 7.9, "spread": 0.9}, "400 °C": {"r²SCAN": 10.3, "PBEsol": 10.8, "RPBE": 10.4, "spread": 0.5}}, "in_r²SCAN": {"with_no_vacancy": {"distance_from_the_site_Å": 0.6, "neighbours": {"B": {"count": 7, "shortest_Å": 2.15, "mean_Å": 2.43}, "Ta": {"count": 6, "shortest_Å": 2.88, "mean_Å": 3.03}}, "charge_e": -0.34, "volume_Å³": 16.6, "moment_μB": 0.0}, "at_the_start": {"neighbours": {"B": {"count": 7, "shortest_Å": 2.21, "mean_Å": 2.44}, "Ta": {"count": 5, "shortest_Å": 2.8, "mean_Å": 3.08}}, "charge_e": -0.21, "volume_Å³": 17.0, "moment_μB": 0.0, "atoms_near": "B -2.14 0.44 0.32; B 0.28 -2.08 -0.92; B 1.87 -1.31 -0.93; B 1.44 1.91 0.63; B 0.68 2.28 -0.77; B -1.87 -0.76 1.59; B 1.37 0.99 1.95; B 0.68 -0.34 2.60; B -0.46 -1.64 2.20; Ta -1.36 1.76 -1.69; B 1.33 1.42 -2.06; Ta -1.92 -1.48 -1.67; Ta 0.59 -0.63 -2.89; B 2.56 0.18 -1.65; B -1.06 -0.27 2.98; Ta 1.60 -2.32 1.51; B -2.48 2.06 0.49; B 2.90 1.14 1.14; Ta -1.50 -3.01 0.70; B -3.38 0.34 -0.98; B -1.51 0.03 -3.25"}, "at_the_top": {"neighbours": {"B": {"count": 5, "shortest_Å": 2.13, "mean_Å": 2.26}, "Ta": {"count": 3, "shortest_Å": 2.84, "mean_Å": 2.93}}, "charge_e": -0.15, "volume_Å³": 17.4, "moment_μB": 0.0, "atoms_near": "B -1.45 -1.29 -0.89; B 2.14 0.51 -0.35; B -2.15 0.34 -0.72; B 2.02 -0.46 0.99; B 1.32 0.90 -1.72; B -1.23 -2.27 0.58; B -0.89 1.59 1.98; B -0.42 -1.78 1.99; B 1.36 -1.85 1.61; Ta -0.63 0.24 -2.76; Ta 0.62 0.08 2.86; B 1.83 2.19 -0.81; Ta -2.31 -0.40 1.92; B -1.84 1.85 -1.66; B 0.76 2.31 2.16; B 0.21 -3.08 1.15; B 1.19 3.10 0.53; B 1.89 -0.09 -2.97; B 3.53 -0.33 0.17; B -2.76 -1.07 -1.98"}, "moving_most_across_the_top": "the guest", "at_the_end": {"neighbours": {"B": {"count": 6, "shortest_Å": 2.2, "mean_Å": 2.34}, "Ta": {"count": 4, "shortest_Å": 2.87, "mean_Å": 2.99}}, "charge_e": -0.18, "volume_Å³": 17.1, "moment_μB": 0.0}, "jump_Å": 2.19, "neighbours_left_behind": 7, "other_atoms_that_moved_over_1_Å": [], "band": [[0.0, 0.0], [0.3, 0.13], [0.7, 0.3], [1.0, 0.33], [1.2, 0.33], [1.6, 0.32], [1.9, 0.33], [2.2, 0.32]], "moved_with_spin": false, "rise_in_the_cell's_pressure_from_start_to_top_GPa": -0.03, "estimated_change_at_a_relaxed_volume_eV": {"barrier": 0.0}}, "notes_on_the_results": {"doubts": ["The end lies under 0.05 eV below the top, on the band or in the single points, so the guest may fall straight back."]}}, {"hop": 3, "cell": 2, "between_sites_of": "Ta", "doubts": ["Some of these results are doubtful; see the notes after them."], "barrier_eV": {"r²SCAN": 0.34, "PBEsol": 0.39, "RPBE": 0.33}, "end_over_start_eV": {"r²SCAN": 0.31, "PBEsol": 0.38, "RPBE": 0.32}, "substitution_energy_eV": {"r²SCAN": 3.32, "PBEsol": 3.25, "RPBE": 3.15}, "binding_to_the_vacancy_eV": {"r²SCAN": 0.58, "PBEsol": 0.61, "RPBE": 0.57}, "activation_over_the_host's_own_atom_eV": {"r²SCAN": -2.43, "PBEsol": -2.48, "RPBE": -2.38}, "barrier_of_the_host's_own_atom_eV": {"r²SCAN": 2.2, "PBEsol": 2.27, "RPBE": 2.14}, "vacancy's_formation_energy_with_no_guest_eV": {"r²SCAN": 2.17, "PBEsol": 2.62, "RPBE": 2.06}, "log10_of_the_hop's_rate_per_s": {"100 °C": {"r²SCAN": 8.3, "PBEsol": 7.6, "RPBE": 8.4, "spread": 0.8}, "400 °C": {"r²SCAN": 10.6, "PBEsol": 10.2, "RPBE": 10.7, "spread": 0.5}}, "in_r²SCAN": {"with_no_vacancy": {"distance_from_the_site_Å": 0.5, "neighbours": {"B": {"count": 5, "shortest_Å": 2.08, "mean_Å": 2.35}, "Ta": {"count": 6, "shortest_Å": 2.76, "mean_Å": 3.02}}, "charge_e": -0.41, "volume_Å³": 17.0, "moment_μB": 0.0}, "at_the_start": {"neighbours": {"B": {"count": 6, "shortest_Å": 2.18, "mean_Å": 2.37}, "Ta": {"count": 3, "shortest_Å": 2.68, "mean_Å": 2.85}}, "charge_e": -0.25, "volume_Å³": 18.0, "moment_μB": 0.0, "atoms_near": "B -0.33 -1.58 1.47; B -1.79 0.21 -1.39; B 1.93 0.62 -1.11; B -1.14 -0.20 2.17; B 2.28 0.73 0.68; B -0.51 1.52 1.92; B 1.25 1.86 1.47; Ta 0.34 -0.25 -2.65; B 0.95 1.99 -1.73; Ta -2.40 -1.55 0.53; B -1.65 -1.47 -1.91; Ta 1.34 -0.14 2.65; B -0.30 -2.63 -1.75; B 2.42 -0.77 -2.11; B 3.07 -0.66 1.21; B -1.64 2.68 1.29; B 0.88 -2.52 2.14; B -3.08 1.25 -1.17; B 0.26 3.42 -0.84; Ta -1.33 2.44 -2.21"}, "at_the_top": {"neighbours": {"B": {"count": 5, "shortest_Å": 2.07, "mean_Å": 2.41}, "Ta": {"count": 4, "shortest_Å": 2.65, "mean_Å": 2.99}}, "charge_e": -0.26, "volume_Å³": 18.2, "moment_μB": 0.0, "atoms_near": "B -0.74 -0.86 1.73; B 1.54 1.33 -0.95; B 1.92 1.43 0.85; B -0.65 -1.93 -1.55; B -2.14 0.91 -1.24; Ta 0.00 0.46 -2.61; B 2.00 -0.11 -1.85; B -2.02 -0.74 -1.73; B -1.55 0.53 2.32; Ta -2.75 -0.82 0.67; Ta 0.92 0.59 2.76; B 0.51 -1.81 2.38; B 2.71 0.03 1.39; B 0.85 2.55 1.59; B -0.86 2.20 2.06; B 0.56 2.67 -1.59; B 2.09 -1.41 2.00; Ta -1.06 -3.09 0.96; B 3.06 -1.46 0.50; B 0.30 -3.32 -1.01; B 2.99 -1.45 -1.24"}, "moving_most_across_the_top": "the guest", "at_the_end": {"neighbours": {"B": {"count": 4, "shortest_Å": 2.06, "mean_Å": 2.29}, "Ta": {"count": 4, "shortest_Å": 2.66, "mean_Å": 2.96}}, "charge_e": -0.28, "volume_Å³": 18.1, "moment_μB": 0.0}, "jump_Å": 1.22, "neighbours_left_behind": 4, "other_atoms_that_moved_over_1_Å": [], "band": [[0.0, 0.0], [0.1, 0.02], [0.2, 0.06], [0.4, 0.14], [0.6, 0.21], [0.8, 0.25], [0.9, 0.24], [1.2, 0.18]], "moved_with_spin": false, "rise_in_the_cell's_pressure_from_start_to_top_GPa": 0.17, "estimated_change_at_a_relaxed_volume_eV": {"barrier": 0.0}}, "notes_on_the_results": {"doubts": ["The end lies under 0.05 eV below the top, on the band or in the single points, so the guest may fall straight back.", "At the end, the guest lies over 1 Å from its place in the hop of the host's own atom."]}}, {"hop": 4, "cell": 3, "between_sites_of": "Ta", "no_binding": "The guest's places with and without the vacancy are 1.4 Å apart, so the difference between two sites might count as binding.", "doubts": ["Some of these results are doubtful; see the notes after them."], "barrier_eV": {"r²SCAN": 0.35, "PBEsol": 0.42, "RPBE": 0.33}, "end_over_start_eV": {"r²SCAN": 0.2, "PBEsol": 0.23, "RPBE": 0.19}, "substitution_energy_eV": {"r²SCAN": 3.1, "PBEsol": 2.95, "RPBE": 2.96}, "barrier_of_the_host's_own_atom_eV": {"r²SCAN": 1.09, "PBEsol": 0.97, "RPBE": 1.02}, "vacancy's_formation_energy_with_no_guest_eV": {"r²SCAN": 2.67, "PBEsol": 2.96, "RPBE": 2.54}, "log10_of_the_hop's_rate_per_s": {"100 °C": {"r²SCAN": 8.1, "PBEsol": 7.3, "RPBE": 8.5, "spread": 1.2}, "400 °C": {"r²SCAN": 10.5, "PBEsol": 10.0, "RPBE": 10.7, "spread": 0.7}}, "in_r²SCAN": {"with_no_vacancy": {"distance_from_the_site_Å": 0.8, "neighbours": {"B": {"count": 7, "shortest_Å": 2.21, "mean_Å": 2.33}, "Ta": {"count": 4, "shortest_Å": 2.76, "mean_Å": 2.84}}, "charge_e": -0.53, "volume_Å³": 16.7, "moment_μB": 0.0}, "at_the_start": {"neighbours": {"B": {"count": 7, "shortest_Å": 2.23, "mean_Å": 2.46}, "Ta": {"count": 5, "shortest_Å": 2.9, "mean_Å": 3.1}}, "charge_e": -0.26, "volume_Å³": 18.4, "moment_μB": 0.0, "atoms_near": "B -0.34 0.66 2.11; B -1.41 1.48 -1.15; B 0.30 -1.79 -1.63; B -1.45 -1.69 -1.14; B 2.49 0.52 -0.15; B -1.80 -0.13 1.79; B -2.43 0.19 -0.92; Ta 1.92 -0.59 2.09; Ta 1.77 0.22 -2.34; B 1.21 1.66 2.13; B -0.24 1.93 -2.24; B 1.77 -2.44 -0.83; Ta -1.28 -0.09 -2.88; B 2.93 -1.24 -0.15; Ta -0.27 -3.18 0.24; B -2.30 -1.80 1.56; Ta -2.61 1.90 0.83; B -2.37 -2.48 0.02; B 2.58 2.14 -1.08"}, "at_the_top": {"neighbours": {"B": {"count": 7, "shortest_Å": 2.24, "mean_Å": 2.39}, "Ta": {"count": 5, "shortest_Å": 2.95, "mean_Å": 3.18}}, "charge_e": -0.25, "volume_Å³": 18.6, "moment_μB": 0.0, "atoms_near": "B -1.87 0.13 -1.23; B 0.71 0.44 2.08; B -0.89 -0.68 1.98; B 2.13 -0.76 -0.25; B -0.71 0.60 -2.33; B 0.76 2.02 1.37; B 2.20 0.85 -1.20; Ta 1.28 -1.12 -2.41; B -0.72 2.75 0.96; Ta 1.42 -1.90 2.02; Ta 2.86 0.95 1.03; Ta -3.05 0.57 0.74; B -2.87 -1.15 -1.02; B -2.38 -1.39 1.77; Ta -2.02 2.43 -1.38; B -0.03 -0.48 3.45; B 2.43 -2.49 -0.24; B -0.22 -3.03 -1.75"}, "moving_most_across_the_top": "the guest", "at_the_end": {"neighbours": {"B": {"count": 7, "shortest_Å": 2.22, "mean_Å": 2.38}, "Ta": {"count": 6, "shortest_Å": 2.93, "mean_Å": 3.06}}, "charge_e": -0.39, "volume_Å³": 18.1, "moment_μB": 0.0}, "jump_Å": 2.16, "neighbours_left_behind": 8, "other_atoms_that_moved_over_1_Å": [], "band": [[0.0, 0.0], [0.3, 0.1], [0.6, 0.25], [1.1, 0.31], [1.4, 0.32], [1.6, 0.29], [1.9, 0.18], [2.2, 0.12]], "moved_with_spin": false, "rise_in_the_cell's_pressure_from_start_to_top_GPa": 0.45, "estimated_change_at_a_relaxed_volume_eV": {"barrier": 0.02}}, "notes_on_the_results": {"doubts": ["At the start, a host atom lies over 1 Å from its place in the hop of the host's own atom.", "At the end, a host atom lies over 1 Å from its place in the hop of the host's own atom."]}}], "run_times": ["r²SCAN relaxations and elastic bands in our DFT code, for a hop into a vacancy, 4 runs (119 atoms): 23 to 34 s each on one H200.", "searches for lower electronic states, and single points in r²SCAN, PBEsol and RPBE, in our DFT code, 7 runs (119 to 120 atoms): 27 to 85 s each on one H200.", "a search for paths on the learned potential PET-MAD-S 1.6, 4 runs (119 atoms): 66 to 601 s each on 4 vCPUs (AMD EPYC, Intel Xeon).", "r²SCAN relaxations and elastic bands in our DFT code, for a hop into a vacancy, 4 runs (119 atoms): 27 to 57 s each on one H100.", "searches for lower electronic states, and single points in r²SCAN, PBEsol and RPBE, in our DFT code, 8 runs (119 to 120 atoms): 28 to 106 s each on one H100.", "r²SCAN relaxations in our DFT code, of a guest on the host's site, 4 runs (120 atoms): 133 to 220 s each on 8 vCPUs (AMD EPYC, Intel Xeon).", "r²SCAN relaxation of an element's crystal in our DFT code, 2 runs (1 atoms): 7 to 11 s each on 8 vCPUs (AMD EPYC).", "PBEsol relaxation of an element's crystal in our DFT code, 2 runs (1 atoms): 7 to 8 s each on 8 vCPUs (AMD EPYC).", "RPBE relaxation of an element's crystal in our DFT code, 2 runs (1 atoms): 7 to 9 s each on 8 vCPUs (AMD EPYC)."]}